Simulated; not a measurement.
{"series": "Ions by the loss of F from GeF2(NH2)ₙ, in the gas", "what_changes": "the number of NH2 ligands, n", "about": "These values are gathered from the members' own records, and the series may have further members that aren't given here. A pair of members is compared in the methods that have both. The methods disagree on it if two put it in opposite orders, each by more than any stated margin, and it's otherwise too close to tell if one is within that margin. Signs are counted likewise. A percentage is null where the mean size is within the margin. Agreement between methods doesn't show that they're right.", "quantities": [{"quantity": "the threshold at 0 K of dissociative attachment, with the electron on what is lost, in eV", "methods_and_checks": ["A threshold is the least energy that an electron has to bring for the parts at rest, with no barrier or resonance calculated, and a negative one means that the step gives out energy. Single points in PySCF, in a triple-zeta basis with diffuse functions (quadruple zeta for CCSD(T)), on ωB97X-D3(BJ) structures, with a shared spin–orbit shift and, unless the value is vertical, zero-point energy. A member may never have been made. Each ion has the lowest form that any start reached. Other isomers weren't searched for, and may lie lower. Thresholds of attachment aren't checked against measurements."], "members": [{"member": "e⁻ + GeF2 → GeF + F⁻", "ωB97M-V": 2.3, "PBE0-D3(BJ)": 2.28, "r²SCAN-D4": 2.36, "B2GP-PLYP-D3(BJ)": 2.27, "CCSD(T)": 2.32}, {"member": "e⁻ + GeF2(NH2) → GeF(NH2) + F⁻", "ωB97M-V": -0.28, "PBE0-D3(BJ)": -0.09, "r²SCAN-D4": 0.03, "B2GP-PLYP-D3(BJ)": -0.24, "CCSD(T)": -0.23}, {"member": "e⁻ + GeF2(NH2)2 → GeF(NH2)2 + F⁻", "ωB97M-V": 2.21, "PBE0-D3(BJ)": 2.17, "r²SCAN-D4": 2.15, "B2GP-PLYP-D3(BJ)": 2.22, "CCSD(T)": 2.35}], "agreement": {"margin": 0.05, "all methods": {"on_each_member's_sign": {"agree": 2, "disagree": 0, "too_close_to_tell": 1}, "on_each_pair's_order": {"agree": 2, "disagree": 0, "too_close_to_tell": 1}}, "PBE0-D3(BJ) against ωB97M-V": {"on_each_member's_sign": {"agree": 3, "disagree": 0}, "on_each_pair's_order": {"agree": 3, "disagree": 0}, "mean_difference": 0.0433, "mean_absolute_difference_as_percent_of_the_mean_size": 5.2, "mean_absolute_difference_in_changes_between_members_as_percent_of_their_mean_size": 8.9}, "r²SCAN-D4 against ωB97M-V": {"on_each_member's_sign": {"agree": 2, "disagree": 0, "too_close_to_tell": 1}, "on_each_pair's_order": {"agree": 3, "disagree": 0}, "mean_difference": 0.103, "mean_absolute_difference_as_percent_of_the_mean_size": 9.0, "mean_absolute_difference_in_changes_between_members_as_percent_of_their_mean_size": 14.3}, "B2GP-PLYP-D3(BJ) against ωB97M-V": {"on_each_member's_sign": {"agree": 3, "disagree": 0}, "on_each_pair's_order": {"agree": 2, "disagree": 0, "too_close_to_tell": 1}, "mean_difference": 0.00667, "mean_absolute_difference_as_percent_of_the_mean_size": 1.7, "mean_absolute_difference_in_changes_between_members_as_percent_of_their_mean_size": 2.7}, "CCSD(T) against ωB97M-V": {"on_each_member's_sign": {"agree": 3, "disagree": 0}, "on_each_pair's_order": {"agree": 2, "disagree": 0, "too_close_to_tell": 1}, "mean_difference": 0.07, "mean_absolute_difference_as_percent_of_the_mean_size": 4.4, "mean_absolute_difference_in_changes_between_members_as_percent_of_their_mean_size": 4.7}}}, {"quantity": "the threshold at 0 K of dissociative ionisation, in eV", "methods_and_checks": ["A threshold is the least energy that an electron has to bring for the parts at rest, with no barrier or resonance calculated, and a negative one means that the step gives out energy. Single points in PySCF, in a triple-zeta basis with diffuse functions (quadruple zeta for CCSD(T)), on ωB97X-D3(BJ) structures, with a shared spin–orbit shift and, unless the value is vertical, zero-point energy. A member may never have been made. Each ion has the lowest form that any start reached. Other isomers weren't searched for, and may lie lower. The check that follows covers only the members that are marked as within it. On 16 measured thresholds of dissociative ionisation (of halomethanes, three hydrides and three carbonyls), ωB97M-V is off by a mean of 0.25 eV (2.1%), which passes the limit of 3% that was set beforehand, as do its trends."], "members": [{"member": "e⁻ + GeF2 → GeF⁺ + F + 2 e⁻", "ωB97M-V": 13.06, "PBE0-D3(BJ)": 13.07, "r²SCAN-D4": 13.28, "B2GP-PLYP-D3(BJ)": 13.1, "CCSD(T)": 13.16}, {"member": "e⁻ + GeF2(NH2) → GeF(NH2)⁺ + F + 2 e⁻", "ωB97M-V": 12.67, "PBE0-D3(BJ)": 12.7, "r²SCAN-D4": 12.9, "B2GP-PLYP-D3(BJ)": 12.76, "CCSD(T)": 12.85}, {"member": "e⁻ + GeF2(NH2)2 → GeF(NH2)2⁺ + F + 2 e⁻", "ωB97M-V": 12.63, "PBE0-D3(BJ)": 12.51, "r²SCAN-D4": 12.66, "B2GP-PLYP-D3(BJ)": 12.63, "CCSD(T)": 12.74}], "agreement": {"margin": 0.05, "all methods": {"on_each_member's_sign": {"agree": 3, "disagree": 0}, "on_each_pair's_order": {"agree": 2, "disagree": 0, "too_close_to_tell": 1}}, "PBE0-D3(BJ) against ωB97M-V": {"on_each_member's_sign": {"agree": 3, "disagree": 0}, "on_each_pair's_order": {"agree": 2, "disagree": 0, "too_close_to_tell": 1}, "mean_difference": -0.0267, "mean_absolute_difference_as_percent_of_the_mean_size": 0.4, "mean_absolute_difference_in_changes_between_members_as_percent_of_their_mean_size": 34.9}, "r²SCAN-D4 against ωB97M-V": {"on_each_member's_sign": {"agree": 3, "disagree": 0}, "on_each_pair's_order": {"agree": 2, "disagree": 0, "too_close_to_tell": 1}, "mean_difference": 0.16, "mean_absolute_difference_as_percent_of_the_mean_size": 1.3, "mean_absolute_difference_in_changes_between_members_as_percent_of_their_mean_size": 46.5}, "B2GP-PLYP-D3(BJ) against ωB97M-V": {"on_each_member's_sign": {"agree": 3, "disagree": 0}, "on_each_pair's_order": {"agree": 2, "disagree": 0, "too_close_to_tell": 1}, "mean_difference": 0.0433, "mean_absolute_difference_as_percent_of_the_mean_size": 0.3, "mean_absolute_difference_in_changes_between_members_as_percent_of_their_mean_size": 20.9}, "CCSD(T) against ωB97M-V": {"on_each_member's_sign": {"agree": 3, "disagree": 0}, "on_each_pair's_order": {"agree": 2, "disagree": 0, "too_close_to_tell": 1}, "mean_difference": 0.13, "mean_absolute_difference_as_percent_of_the_mean_size": 1.0, "mean_absolute_difference_in_changes_between_members_as_percent_of_their_mean_size": 18.6}}}, {"quantity": "the threshold at 0 K of dissociative attachment, with the electron on what remains, in eV", "methods_and_checks": ["A threshold is the least energy that an electron has to bring for the parts at rest, with no barrier or resonance calculated, and a negative one means that the step gives out energy. Single points in PySCF, in a triple-zeta basis with diffuse functions (quadruple zeta for CCSD(T)), on ωB97X-D3(BJ) structures, with a shared spin–orbit shift and, unless the value is vertical, zero-point energy. A member may never have been made. Each ion has the lowest form that any start reached. Other isomers weren't searched for, and may lie lower. Thresholds of attachment aren't checked against measurements."], "members": [{"member": "e⁻ + GeF2 → GeF⁻ + F", "ωB97M-V": 4.73, "PBE0-D3(BJ)": 4.46, "r²SCAN-D4": 4.53, "B2GP-PLYP-D3(BJ)": 4.7, "CCSD(T)": 4.7}, {"member": "e⁻ + GeF2(NH2) → GeF(NH2)⁻ + F", "ωB97M-V": 2.96, "PBE0-D3(BJ)": 2.94, "r²SCAN-D4": 3.1, "B2GP-PLYP-D3(BJ)": 3.02, "CCSD(T)": 3.01}, {"member": "e⁻ + GeF2(NH2)2 → GeF(NH2)2⁻ + F", "ωB97M-V": 3.35, "PBE0-D3(BJ)": 3.36, "r²SCAN-D4": 3.43, "B2GP-PLYP-D3(BJ)": 3.46, "CCSD(T)": 3.51}], "agreement": {"margin": 0.05, "all methods": {"on_each_member's_sign": {"agree": 3, "disagree": 0}, "on_each_pair's_order": {"agree": 3, "disagree": 0}}, "PBE0-D3(BJ) against ωB97M-V": {"on_each_member's_sign": {"agree": 3, "disagree": 0}, "on_each_pair's_order": {"agree": 3, "disagree": 0}, "mean_difference": -0.0933, "mean_absolute_difference_as_percent_of_the_mean_size": 2.7, "mean_absolute_difference_in_changes_between_members_as_percent_of_their_mean_size": 15.8}, "r²SCAN-D4 against ωB97M-V": {"on_each_member's_sign": {"agree": 3, "disagree": 0}, "on_each_pair's_order": {"agree": 3, "disagree": 0}, "mean_difference": 0.00667, "mean_absolute_difference_as_percent_of_the_mean_size": 3.8, "mean_absolute_difference_in_changes_between_members_as_percent_of_their_mean_size": 19.2}, "B2GP-PLYP-D3(BJ) against ωB97M-V": {"on_each_member's_sign": {"agree": 3, "disagree": 0}, "on_each_pair's_order": {"agree": 3, "disagree": 0}, "mean_difference": 0.0467, "mean_absolute_difference_as_percent_of_the_mean_size": 1.8, "mean_absolute_difference_in_changes_between_members_as_percent_of_their_mean_size": 7.9}, "CCSD(T) against ωB97M-V": {"on_each_member's_sign": {"agree": 3, "disagree": 0}, "on_each_pair's_order": {"agree": 3, "disagree": 0}, "mean_difference": 0.06, "mean_absolute_difference_as_percent_of_the_mean_size": 2.2, "mean_absolute_difference_in_changes_between_members_as_percent_of_their_mean_size": 10.7}}}]}